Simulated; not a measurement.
{"formula": "SrSF", "space_group": "Cmce", "property": "point defect", "of": {"defect": "S vacancy"}, "method": {"name": "HSE06 supercell at one k-point, with the atoms held where r²SCAN left them after a search in PBEsol, and corrected for its size", "program": "VASP 6.6.1, with our DFT code for the band gap and the permittivities, and pydefect 0.10.1 for the correction", "known_error": "Seven anion vacancies' levels were 0.5 eV from measured ones on average."}, "notes": ["Charges from +2 to −2 were calculated, in a supercell of 72 atoms whose images lie 12.1 Å apart. There, at one mean-value k-point, away from Γ, VASP relaxed nine defect structures with PBEsol, and then, with r²SCAN, the best at each charge that the defect held. A relaxation stops, often at its first step in the second functional, once it is predicted to gain under 4 meV more in the first or 8 meV in the second, and that gain is counted. One that runs out of steps may have up to 50 meV left. The size correction (after Kumagai and Oba) uses a static permittivity of 8.3 to 8.6 by axis.", "Only the nearest neighbours are listed, so longer bonds may be left out.", "The remaining notes are on the crystal's structure and ground state.", "The gap in r²SCAN is typically 20 to 30% too narrow, by our tests."], "caution": "Some of these results are doubtful; see the notes after them.", "values": {"host_band_gap_eV": 2.72, "stable_charges": null, "transition_levels": [{"charges": "0/-2", "above_valence_band_eV": null, "below_conduction_band_eV": null}]}, "structure": {"cell": {"a": 13.201, "b": 6.047, "c": 6.042}, "sites": [["Sr", "8d", 0.1489, 0, 0], ["S", "8f", 0, 0.1234, 0.3766], ["F", "8e", 0.25, 0.2573, 0.25]], "relaxed_in": "r²SCAN", "starting_structure": "a calculated one from the Alexandria database"}, "ground_state": {"method": "r²SCAN", "program": "our DFT code", "energy_above_hull_meV_per_atom": 13, "magnetic_order": "none"}, "notes_on_the_results": {"notes": ["VASP then ran HSE06 on three of the defect's structures and on the perfect cell, with the atoms held. Those are the states that were stable in r²SCAN or might become so, and the hybrid hasn't tested any other charge. The valence-band top is the perfect cell's highest level, moved by r²SCAN's step from its k-point to the true top, and the gap of 2.7 eV is HSE06's by our DFT code.", "The study in r²SCAN has these doubts. At a charge of −2, but for the move of the conduction-band bottom to HSE06's, electrons are bound hardly more deeply than in the perfect crystal, if at all, and may lie on the host. So that charge isn't counted. A separate search, for the crystal's doping limits, found this defect lower, with a formation energy at the valence-band top of 6.68 eV at a charge of −3 and 9.15 eV at −4. So which charges are stable isn't settled, nor is any level or energy that this undercuts. Whether a charge more negative than 0 is stable isn't known, since that turns on an energy that this method can't give. The hybrid ran only on its structures, so a level beside a charge of −2, −3 and −4 isn't settled here either.", "As the Fermi level rises through the gap, the defect's charge seems to go from 0 to −2. (0/−2) isn't settled, and came out 1.79 eV above the valence-band top and 0.93 eV below the conduction-band bottom. It takes more than one electron at once (negative U), and there the charge −1 lies 0.26 eV higher. No positive state was found to be stable in the gap.", "Counting from the valence-band top, the study from r²SCAN's energies, in the same gap, has (0/−2) at 1.75 eV. Not all of that study's levels are settled.", "At a charge of 0, its nearest S (at first 2.11 Å away) moves about 0.8 Å inwards. At a charge of −2, one S atom nearby moves 1.3 Å, to lie between two empty sites, and then has 1 S at 2.26 Å, while one other S atom moves 1.1 Å towards the site.", "HSE06 often makes so wide a gap too narrow, by a few tenths of an eV or, in the widest, by over 2 eV, so levels may lie further from one edge or both than is given, and one just inside the true gap may be missed."]}, "run_times": {"this_property": ["Our DFT code, r²SCAN single point (12 atoms, 36 k-points): 10 s on 4 vCPUs (Intel Xeon Platinum 8259CL).", "Our DFT code, HSE06 single point with band energies (12 atoms, 36 k-points, bands at 3 k-points): 50 s on 16 vCPUs (AMD EPYC).", "Our DFT code, r²SCAN single point with band energies (12 atoms, 90 k-points, bands at 4 k-points): 10 s on 4 vCPUs (AMD EPYC).", "Our DFT code, r²SCAN DFPT Γ-point phonons, permittivity and Born charges with their ground state (12 atoms, 64 k-points, further k-points of its own for the field's response): 41 s on 16 vCPUs (AMD EPYC).", "pydefect, finite-size charge corrections, 11 runs: 2 to 3 s each on 4 vCPUs (AMD EPYC), summing to 27 s.", "Its runs, timed or not, include those on the perfect crystal, and the semilocal search for the defect's structures."]}}